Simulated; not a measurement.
{"formula": "Ca2Sb2S5", "space_group": "P2_1/c", "property": "surface energy and band edges", "of": {"face": "(0 0 1)", "termination": "Sb, with S at 0.11 Å, Sb at 0.20 Å and S at 0.46 Å beneath it as cut"}, "method": {"name": "r²SCAN+rVV10 on a slab, with HSE06 for the band edges that are marked so", "program": "dft", "known_error": "In our tests on ten faces, ionisation energies were on average 0.4 eV off in HSE06 and 0.8 in r²SCAN, and up to 1.1 and 1.7 too low (MgO), and seven faces' affinities 0.3 and 0.4 eV off on average, and up to 0.9 and 1.2; the surface energy is untested."}, "notes": ["The slab is bare and stoichiometric. A learned potential (PET-OMat) chose its cut and starting positions, from which r²SCAN+rVV10 relaxed it, with its middle held. A reconstruction may have been missed.", "The values leave out spin–orbit coupling.", "The remaining notes are on the crystal's structure and ground state.", "The gap in r²SCAN+rVV10 is typically 20 to 30% too narrow, by our tests."], "caution": "Some of these results are doubtful; see the notes after them.", "values": {"surface_energy_J_per_m2": 0.45, "ionisation_energy_eV": 5.39, "electron_affinity_eV": 3.63, "ionisation_energy_hse06_eV": 5.56, "electron_affinity_hse06_eV": 3.42, "gap_at_face_eV": 1.75, "tensile_surface_stress_averaged_over_directions_N_per_m": 0.2, "outer_atoms_move_out_from_slab_middle_A": {"Sb": -0.39}}, "structure": {"cell": {"a": 15.04, "b": 5.689, "c": 11.33, "beta": 111.17}, "sites": [["Ca", "4e", 0.1059, 0.2211, 0.3068], ["Ca", "4e", 0.3342, 0.231, 0.1672], ["Sb", "4e", 0.124, 0.7421, 0.5721], ["Sb", "4e", 0.3846, 0.6596, 0.9467], ["S", "4e", 0.0976, 0.7225, 0.2754], ["S", "4e", 0.1209, 0.191, 0.0633], ["S", "4e", 0.2983, 0.7309, 0.1581], ["S", "4e", 0.3044, 0.2206, 0.4033], ["S", "4e", 0.4998, 0.0111, 0.6534]], "relaxed_in": "r²SCAN+rVV10", "starting_structure": "a measured one from the Crystallography Open Database", "slab": {"atoms": 72, "thickness_A": 21.1, "surface_cell": {"a": 5.69, "b": 15.04, "gamma": 90.0}}}, "ground_state": {"method": "r²SCAN+rVV10", "program": "dft", "energy_above_hull_meV_per_atom": 1, "magnetic_order": "none"}, "notes_on_the_results": {"notes": ["The final run, on a finer mesh than the relaxation's, leaves forces of up to 0.17 eV/Å, so the moves are rough.", "The cut breaks 4.7 Ca–S (2.87 to 2.88 Å) and 2.3 Sb–S (2.55 Å) bonds per nm², besides 4.7 Sb–S (3.14 to 3.24 Å) contacts, for the two new faces together."]}, "run_times": {"this_property": ["The learned potential PET-OMat, first guess at the structure, which DFT may not use (36 atoms): 17 s on 4 vCPUs (AMD EPYC).", "The learned potential PET-OMat, screening and relaxations of candidate slabs, 3 runs (at most 128 atoms): from 42 s (1 face) to 5.6 min (16 faces) on 16 vCPUs (Intel Xeon), summing to 7.2 min.", "r²SCAN+rVV10 relaxation in a fixed cell, 8 runs (6 k-points, cell with vacuum): from 28 s (72 atoms, 7 steps) to 42 s (36 atoms, 7 steps) on 16 vCPUs, summing to 5.0 min.", "r²SCAN+rVV10 single point, 14 runs: from 8 s (36 atoms, 24 k-points) to 86 s (72 atoms, 8 k-points, cell with vacuum) on 16 vCPUs, summing to 6.8 min.", "r²SCAN+rVV10 single point (36 atoms, 3 k-points, cell with vacuum): 39 s on 4 vCPUs (Intel Xeon).", "r²SCAN+rVV10 single point with band energies, 6 runs: from 11 s (36 atoms, 12 k-points, bands at 1 k-point) to 1.9 min (72 atoms, 8 k-points, bands at 22 k-points, cell with vacuum) on 16 vCPUs, summing to 5.5 min.", "HSE06 single point with band energies (36 atoms, 12 k-points, bands at 2 k-points): 29 s on 32 vCPUs (AMD EPYC).", "HSE06 single point, 4 runs (36 atoms, cell with vacuum): from 43 s (3 k-points) to 1.7 min (6 k-points) on 16 vCPUs, summing to 4.1 min.", "Together these used 7.9 vCPU-hours.", "These runs were for 4 cuts of its faces together."]}}